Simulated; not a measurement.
{"formula": "C2H8Mn2N2Se2", "space_group": "Pbca", "property": "effective masses", "method": {"name": "r²SCAN+rVV10 without spin–orbit coupling or phonons, as the bare bands' conductivity masses, averaged over each edge's carriers at 300 K", "program": "The DFT code and BoltzTraP2 26.3.1"}, "notes": ["A carrier's mass is the harmonic mean over directions.", "The distance to the next band is the least at one k-point, among the states within 0.1 eV of the edge.", "Spin–orbit coupling splits a degenerate valence top, and can make the holes' density-of-states mass lighter.", "The moments are held in their order, which a real crystal may have lost at 300 K. Another order, even of nearly the same energy, can halve or double a heavy mass.", "Values are capped at 50 mₑ. A heavier mass is only rough, and the interpolation's noise can make it far too light.", "Coordinates of k are in the reciprocal axes of the conventional cell.", "The remaining notes are on the crystal's structure and ground state.", "A non-collinear magnetic order, of which none was calculated, may be lower.", "Without a U, the gap in r²SCAN+rVV10 of a compound with moments on an open d shell can be several times too narrow.", "r²SCAN+rVV10 can choose the wrong magnetic order, or give one to a crystal that really has none."], "caution": "Some of these results are doubtful; see the notes after them.", "structure": {"cell": {"a": 6.566, "b": 17.545, "c": 6.613}, "sites": [["N", "8c", 0.0159, 0.1071, 0.038], ["H", "8c", 0.0449, 0.1093, 0.1899], ["H", "8c", 0.0433, 0.0339, 0.7907], ["H", "8c", 0.1374, 0.617, 0.4765], ["H", "8c", 0.2267, 0.0201, 0.9823], ["Mn", "8c", 0.1572, 0.2031, 0.8866], ["C", "8c", 0.065, 0.0316, 0.9548], ["Se", "8c", 0.0275, 0.1747, 0.5381]], "relaxed_in": "r²SCAN+rVV10", "starting_structure": "a measured one from the Crystallography Open Database"}, "values": {"electron_mass_mₑ": 10, "electron_masses_by_direction_mₑ": {"along a": 3.9, "along c": 50, "along b": "over 50"}, "electron_density_of_states_mass_mₑ": 10, "effective_density_of_conduction_states_at_300_K_per_cm3": 8.4e+20, "conduction_bottom_at": "zone-boundary point k = (0, 0.5, 0.5)", "distance_to_the_next_conduction_band_of_its_spin_eV": 0.0, "hole_mass_mₑ": 3.0, "hole_masses_by_direction_mₑ": {"along a": 1.4, "along c": 3.8, "along b": "over 50"}, "hole_density_of_states_mass_mₑ": 4.8, "effective_density_of_valence_states_at_300_K_per_cm3": 2.7e+20, "valence_top_at": "zone-boundary point k = (0, 0, 0.5)", "distance_to_the_next_valence_band_of_its_spin_eV": 0.0}, "ground_state": {"method": "r²SCAN+rVV10", "program": "dft", "energy_above_hull_meV_per_atom": 59, "magnetic_order": "antiferromagnetic"}, "notes_on_the_results": {"notes": ["Electrons, whose edge lies at the zone-boundary point k = (0, 0.5, 0.5): 3.85 mₑ along a, 49.9 along c and 110 along b, with a harmonic mean of 10.4. Their density-of-states mass, with all bands and valleys, is 10.4 mₑ. Two bands of one spin meet at the edge, to within 5 meV.", "The valence band comes within 0.02 eV of its top at the zone-boundary point k = (0, 0.5, 0.5) too.", "Holes, whose edge lies at the zone-boundary point k = (0, 0, 0.5): 1.35 mₑ along a, 3.83 along c and 1200 along b, with a harmonic mean of 3.00. Their band comes within 0.02 eV of that edge at the zone-boundary point k = (0, 0.5, 0.5), where the gap counts as direct. Their density-of-states mass, with all bands and valleys, is 4.83 mₑ. Two bands of one spin meet at the edge, to within 5 meV.", "HSE06 puts the conduction bottom at Γ, so the electrons' masses may differ from these."], "on_the_method": {"known_error": "We have no test on magnets or on bands as narrow as its electrons', whose masses depend strongly on the functional, and whose real carriers often hop as small polarons."}}, "run_times": {"this_property": ["r²SCAN+rVV10 single point with band energies, 6 runs (64 atoms, 60 k-points, spin-polarised): from 57 s (bands at 1 k-point) to 7.5 min (bands at 320 k-points) on 16 vCPUs (AMD EPYC), summing to 24 min.", "BoltzTraP2, band interpolation and Boltzmann transport (64 atoms, 36 bands, 263 irreducible k-points): 6 s on 4 vCPUs (AMD EPYC).", "Together these used 6.3 vCPU-hours."]}}